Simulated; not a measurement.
{"title": "SiF₂ leaving (*Si)₂(*SiF)SiF, with its neighbour's F, on bare Si(100), with buckled dimers (p(2×2)) (after 1 F₂)", "sort": "elimination of a divalent product", "process": "chemical etching, by neutral molecules or atoms in a vacuum, with no ions, light or solvent", "equation": "(*Si)₂(*SiF)SiF → the surface without it + SiF₂(g)", "notation": "A star marks an atom that is bound to the rest of the solid, a dot a dangling bond, and (g) one molecule or atom in the gas.", "surface": "bare Si(100), with buckled dimers (p(2×2)). The surface had already been through *Si + *Si + F₂(g) → *Si–F + *Si–F. Each earlier step gave the lowest such product that a search found, whatever its barrier.", "series": [{"series": "A surface atom takes its neighbour's end group and leaves with two (the earlier steps: 1 × F₂; the group that moves: F)", "what_changes": "the surface and its site", "here": "bare Si(100), with buckled dimers (p(2×2)); Si"}, {"series": "A surface atom takes its neighbour's end group and leaves with two (the surface: bare Si(100), with buckled dimers (p(2×2)); the earlier steps: 1 × X₂; the group that moves: X; the atom: Si)", "what_changes": "the halogen X", "here": "F"}], "method": {"slab": "The slab was cut from the bulk crystal, with 7 atomic layers and an H-capped back. The lowest 2 layers and their H are held. For this record DFT relaxed all but the 32 held atoms of the slab's 74 (Si₅₆H₁₆F₂), in a periodic cell of 10.87 by 10.87 Å at 90° (1.18 nm²) that is 25 Å high.", "dft": "Plane-wave PAW DFT, with a cutoff of 570 eV (around which the plane waves fade out), a 2×2 mesh of k-points shifted from Γ by 0.5 and 0.5 of a step, Gaussian smearing of 0.01 eV and a dipole correction. Each gas is one molecule in a box, at the same cutoff. Structures were converged on r²SCAN+rVV10's own forces, to 0.03 eV/Å unless a doubt says otherwise, by our optimiser, in which a learned potential only chooses the next point. Each energy is then a single point with a search for lower electronic states, magnetic ones included. The values in HSE06-D3(BJ), rev-vdW-DF2 and RPBE are such single points on r²SCAN+rVV10's structures, and not those methods' own minima or saddles. RPBE has no dispersion term, so can put a state that dispersion binds, as it does a large adsorbed molecule, far too high.", "search": "Paths were searched with the potential PET-MAD (PET-MAD-S 1.6, learned from r²SCAN without spin), with D3(BJ) added. From 3 choices of reacting atoms it relaxed 98 poses with the bonds half made, tried to climb from 9 of them to saddles, and drove the bonds from 10 other starts, and found 8 paths, repeats included. The choices were of these sorts: directly; with the two other neighbours drawn together; with the giver drawn towards the vacancy. 5 of the lowest paths were then tried in DFT. The record gives the lowest, preferring those without side reactions. Each saddle has a negative curvature in DFT, and was followed down on both sides. A lower path, or another reaction altogether, may exist. Beside those counts, a second search from 28 new starts, with another learned potential, offered DFT no further path. The lowest product was also sought by a second search, from new starts.", "zero_point_terms": "They are harmonic, from the vibrations of 16 atoms at and around the reacting bonds, with all the others held.", "warnings": "The optimiser's points go through the program's interface for dynamics, which can warn of a trajectory's energy whenever the search jumps to an unrelated structure. A real change of electronic state at a given structure shows against its single point, and is then listed as a doubt."}, "known_errors": ["Against seven measured activation energies of eliminations from silanes, halodisilanes and germanes in the gas, r²SCAN+rVV10 with zero-point terms was off by 0.18 eV on average (8%), and missed our mark on the changes between like reactions (0.28 eV off, or about 100% of their mean size). On those molecules ωB97M-V (7%) and CCSD(T) (5%) met our marks. Taking SiF₂, SiCl₂, GeCl₂ or GeBr₂ out of a whole dimer on a perfect (100) terrace needed about twice the energy that their measured desorption temperatures imply (2.1 eV or 93% more, for an assumed prefactor of 10¹⁴ per second), which missed our mark, so a real face probably loses them by another route.", "In a random 44 steps with a whole barrier, a harder search from another seed moved that by a mean 0.04 eV (3%), and lowered no highest saddle by over 0.05 eV, but in two it found only a barrier 0.3 or 0.5 eV (5 or 48%) higher. Of eight with a partial or stray path, it lowered one by 1.05 eV (75% of those barriers' mean). Of 11 with no barrier, it gave a saddle in one. ", "Energies are electronic ones, extrapolated to no smearing, with no zero-point, thermal or entropy terms and no spin–orbit coupling. They hold for this slab and coverage, and the slab's size wasn't varied for this case.", "A surface that earlier steps prepared may not be in its lowest form. "], "doubts": ["This takes an atom from a perfect terrace, and leaves its neighbour stranded beside the vacancy. On a real face that neighbour can move away, and atoms at steps and defects can leave first, which weren't calculated.", "The p(2×2) buckling stands in for the real face's closely related c(4×2).", "Some of these results are doubtful; see the notes after them."], "reacting_bonds": {"mechanism_searched": "The reacting Si atom takes F from a neighbour to which it's bonded, and parts from all three of its neighbours. It may rest on others before it desorbs.", "site_and_mechanism": "with the giver drawn towards the vacancy", "bonds_to_form": ["Si50–F74"], "bonds_to_break": ["Si53–F74", "Si50–Si41", "Si50–Si42", "Si50–Si53"], "pairs_that_the_search_drew_together": ["Si53–Si41", "Si53–Si42"]}, "outcome": "Two saddles were found on the path. The step's largest rise is from the surface before the step to the products apart. The group first moves to another site (Si45–Si50 and Si50–Si56 formed), so the saddles are those of that move, and not of its leaving.", "values": [{"quantity": "barrier, for a move to another site", "definition": "The energy of saddle 1 less that of the surface before the step. It's the path's largest rise from a minimum to a later saddle.", "eV": {"r²SCAN+rVV10": 3.98, "HSE06-D3(BJ)": 4.06, "rev-vdW-DF2": 3.45, "RPBE": 3.5}, "agreement": "The slab's 3 methods with dispersion span 0.61 eV, or 15% of r²SCAN+rVV10's value.", "zero_point_term_to_add_eV": {"r²SCAN+rVV10": -0.11}}, {"quantity": "reverse barrier, for a move to another site", "definition": "The energy of saddle 1 less that of intermediate 1. It's the largest such rise on the way back from the path's end.", "eV": {"r²SCAN+rVV10": 2.52, "HSE06-D3(BJ)": 2.42, "rev-vdW-DF2": 1.97, "RPBE": 2.06}, "agreement": "The slab's 3 methods with dispersion span 0.55 eV, or 22% of r²SCAN+rVV10's value.", "zero_point_term_to_add_eV": {"r²SCAN+rVV10": -0.07}}, {"quantity": "largest rise", "definition": "Each method's own largest rise from one state to a later one, between the reactants and the products, among the states that it calculated. In r²SCAN+rVV10 it's from the surface before the step to the products apart.", "eV": {"r²SCAN+rVV10": 4.77, "HSE06-D3(BJ)": 5.0, "rev-vdW-DF2": 4.08, "RPBE": 3.79}, "agreement": "The slab's 3 methods with dispersion span 0.92 eV, or 19% of r²SCAN+rVV10's value.", "zero_point_term_to_add_eV": {"r²SCAN+rVV10": -0.14}}, {"quantity": "reaction energy", "definition": "The energy of the products apart less that of the surface before the step. It's negative where the step releases energy. The surface after is the lowest of 4 relaxed forms.", "eV": {"r²SCAN+rVV10": 4.77, "HSE06-D3(BJ)": 5.0, "rev-vdW-DF2": 4.08, "RPBE": 3.79}, "agreement": "The slab's 3 methods with dispersion agree on the sign, and span 0.92 eV, or 19% of r²SCAN+rVV10's value. RPBE, without dispersion, has the same sign as r²SCAN+rVV10.", "zero_point_term_to_add_eV": {"r²SCAN+rVV10": -0.14}}, {"quantity": "reaction energy before anything leaves, for a move to another site, with further reactions", "definition": "The energy of the path's end less that of the surface before the step. It isn't that of the equation as written, since other bonds have changed too (in the path's end, Si38–Si45 parted).", "eV": {"r²SCAN+rVV10": 2.94, "HSE06-D3(BJ)": 3.14, "rev-vdW-DF2": 2.75, "RPBE": 2.84}, "agreement": "The slab's 3 methods with dispersion agree on the sign, and span 0.39 eV, or 13% of r²SCAN+rVV10's value. RPBE, without dispersion, has the same sign as r²SCAN+rVV10.", "zero_point_term_to_add_eV": {"r²SCAN+rVV10": -0.07}}, {"quantity": "desorption energy of what leaves, with further reactions", "definition": "The energy of the products apart less that of the path's end. It includes the surface's relaxation afterwards, and no barrier to it was searched for. It isn't that of the equation as written, since other bonds have changed too (in the path's end, Si38–Si45 parted).", "eV": {"r²SCAN+rVV10": 1.83, "HSE06-D3(BJ)": 1.86, "rev-vdW-DF2": 1.33, "RPBE": 0.95}, "agreement": "The slab's 3 methods with dispersion agree on the sign, and span 0.53 eV, or 29% of r²SCAN+rVV10's value. RPBE, without dispersion, has the same sign as r²SCAN+rVV10.", "zero_point_term_to_add_eV": {"r²SCAN+rVV10": -0.06}}], "notes": ["Where two minima follow each other on the path, the saddle between them wasn't located. They can differ in conformation or in bonding.", "A separate search over sites and conformers found no product of this equation alone that lies more than 0.05 eV below this path's.", "HSE06-D3(BJ)'s values are less sure, since the program warned of the surface before the step, saddle 1, intermediate 1 and the surface after the step (dispersion reference change).", "In rev-vdW-DF2 the atoms' moments differ much from r²SCAN+rVV10's in saddle 2."], "states": {"about": "All of these are r²SCAN+rVV10's, unless a key names another method. An atom's number is its place in the cell, and a bonded neighbour is any atom within about 1.3 times the sum of the covalent radii, which at a saddle can be a mere contact. Energies count from the surface before the step, with any arriving gas far away. An imaginary wavenumber is from DFT's curvature along a direction that the optimiser's model gave, so its size is a lower limit. Bader's charges are left out where their basins were doubtful, and on a slab with covalent bonds between like atoms, where their signs can mislead. Löwdin's are on another scale, and are too positive by the electrons that their orbitals miss, as their mean shows. Atoms' moments are Hirshfeld's. A slab's gap and edges are those of the whole thin slab at its k-points, surface states and underside included, so they aren't the material's own. Those points omit Γ, so they can overstate even the slab's gap, and serve only to compare states. Where a molecule has no bound empty level, its LUMO is a state of its box. The dipole is the whole cell's, and is positive where its positive end is on top.", "in_order": [{"state": "the surface before the step", "is": "a minimum", "energy_eV": 0.0, "lengths_Å": {"Si50–F74": 3.31, "Si53–F74": 1.61, "Si50–Si41": 2.36, "Si50–Si42": 2.36, "Si50–Si53": 2.42, "Si53–Si41": 3.83, "Si53–Si42": 3.83}, "bonded_neighbours_Å": {"Si41": "Si49 2.33, Si50 2.36, Si34 2.38, Si37 2.38", "Si42": "Si55 2.33, Si50 2.36, Si39 2.37, Si38 2.38", "Si50": "F73 1.61, Si41 2.36, Si42 2.36, Si53 2.42", "Si53": "F74 1.61, Si45 2.36, Si44 2.36, Si50 2.42", "F74": "Si53 1.61"}, "loewdin_charges_e": {"Si41": -0.03, "Si42": -0.03, "Si50": 0.69, "Si53": 0.67, "F74": -0.47, "mean of all atoms": 0.04}, "gap_eV": {"r²SCAN+rVV10": 0.6, "HSE06-D3(BJ)": 0.96}, "band_edges_from_the_vacuum_eV": {"r²SCAN+rVV10": {"highest_filled": -5.64, "lowest_empty": -5.04}, "HSE06-D3(BJ)": {"highest_filled": -5.83, "lowest_empty": -4.87}}, "dipole_e_Å": -0.42}, {"state": "the path's start", "is": "a minimum", "energy_eV": 0.0, "lengths_Å": {"Si50–F74": 3.3, "Si53–F74": 1.61, "Si50–Si41": 2.36, "Si50–Si42": 2.36, "Si50–Si53": 2.42, "Si53–Si41": 3.84, "Si53–Si42": 3.84}}, {"state": "saddle 1", "is": "a saddle", "energy_eV": 3.98, "lengths_Å": {"Si50–F74": 1.69, "Si53–F74": 2.35, "Si50–Si41": 5.52, "Si50–Si42": 5.31, "Si50–Si53": 2.48, "Si53–Si41": 3.74, "Si53–Si42": 3.67}, "angles_deg": {"Si53–F74–Si50": 74, "Si41–Si50–F74": 93, "Si42–Si50–F74": 102, "Si53–Si50–F74": 66}, "imaginary_wavenumber_per_cm": 114, "bonded_neighbours_Å": {"Si41": "Si49 2.37, Si37 2.37, Si34 2.39", "Si42": "Si55 2.38, Si38 2.39, Si39 2.40", "Si50": "F73 1.61, F74 1.69, Si53 2.48", "Si53": "Si45 2.32, Si44 2.33, Si50 2.48", "F74": "Si50 1.69"}, "loewdin_charges_e": {"Si41": 0.0, "Si42": -0.02, "Si50": 0.93, "Si53": 0.16, "F74": -0.45, "mean of all atoms": 0.04}, "moments_muB": {"cell": 0.0, "Si52": 0.35, "Si49": -0.17, "Si54": -0.17}, "gap_eV": {"r²SCAN+rVV10": 0.31, "HSE06-D3(BJ)": 0.49}, "dipole_e_Å": -0.31}, {"state": "intermediate 1", "is": "a minimum", "energy_eV": 1.45, "lengths_Å": {"Si50–F74": 1.59, "Si53–F74": 3.25, "Si50–Si41": 6.9, "Si50–Si42": 6.9, "Si50–Si53": 2.39, "Si53–Si41": 4.64, "Si53–Si42": 4.64}, "bonded_neighbours_Å": {"Si41": "Si37 2.38, Si34 2.40, Si49 2.40, Si42 2.88", "Si42": "Si38 2.38, Si39 2.40, Si55 2.40, Si41 2.88", "Si50": "F73 1.59, F74 1.59, Si56 2.36, Si53 2.39", "Si53": "Si44 2.33, Si45 2.33, Si50 2.39", "F74": "Si50 1.59"}, "loewdin_charges_e": {"Si41": 0.02, "Si42": 0.02, "Si50": 1.26, "Si53": -0.03, "F74": -0.47, "mean of all atoms": 0.04}, "moments_muB": {"cell": 0.0, "Si53": -0.57, "Si51": 0.55}, "gap_eV": {"r²SCAN+rVV10": 0.4, "HSE06-D3(BJ)": 0.62}, "dipole_e_Å": -0.31, "other_bonds_since_the_reactants": "Si41–Si42 and Si50–Si56 formed"}, {"state": "intermediate 2", "is": "a minimum", "energy_eV": 1.73, "lengths_Å": {"Si50–F74": 1.6, "Si53–F74": 3.22, "Si50–Si41": 6.75, "Si50–Si42": 6.76, "Si50–Si53": 2.39, "Si53–Si41": 4.46, "Si53–Si42": 4.45}, "other_bonds_since_the_reactants": "Si41–Si42 and Si50–Si56 formed"}, {"state": "saddle 2", "is": "a saddle", "energy_eV": 3.19, "lengths_Å": {"Si50–F74": 1.6, "Si53–F74": 3.1, "Si50–Si41": 6.1, "Si50–Si42": 6.62, "Si50–Si53": 3.12, "Si53–Si41": 3.83, "Si53–Si42": 3.91}, "angles_deg": {"Si53–F74–Si50": 75, "Si41–Si50–F74": 160, "Si42–Si50–F74": 94, "Si53–Si50–F74": 75}, "imaginary_wavenumber_per_cm": 171, "bonded_neighbours_Å": {"Si41": "Si49 2.32, Si37 2.36, Si34 2.39", "Si42": "Si55 2.29, Si39 2.38, Si38 2.44", "Si50": "F73 1.60, F74 1.60, Si56 2.41, Si45 2.73", "Si53": "Si45 2.27, Si44 2.35", "F74": "Si50 1.60"}, "loewdin_charges_e": {"Si41": -0.04, "Si42": -0.03, "Si50": 1.2, "Si53": 0.07, "F74": -0.46, "mean of all atoms": 0.04}, "moments_muB": {"cell": 0.0, "Si51": -0.56, "Si52": 0.33, "Si41": 0.22, "Si49": -0.11}, "gap_eV": {"r²SCAN+rVV10": 0.32, "HSE06-D3(BJ)": 0.57}, "dipole_e_Å": -0.25, "other_bonds_since_the_reactants": "Si38–Si54, Si45–Si50 and Si50–Si56 formed, and Si38–Si45 parted"}, {"state": "the path's end", "is": "a minimum", "energy_eV": 2.94, "lengths_Å": {"Si50–F74": 1.6, "Si53–F74": 3.42, "Si50–Si41": 5.82, "Si50–Si42": 6.7, "Si50–Si53": 3.73, "Si53–Si41": 3.58, "Si53–Si42": 3.32}, "bonded_neighbours_Å": {"Si41": "Si49 2.33, Si37 2.36, Si34 2.37", "Si42": "Si55 2.31, Si39 2.41, Si38 2.45", "Si50": "F73 1.59, F74 1.60, Si56 2.40, Si45 2.46", "Si53": "Si44 2.34, Si45 2.36", "F74": "Si50 1.60"}, "loewdin_charges_e": {"Si41": -0.02, "Si42": 0.03, "Si50": 1.24, "Si53": 0.04, "F74": -0.47, "mean of all atoms": 0.04}, "moments_muB": {"cell": 0.0, "Si51": -0.56, "Si52": 0.33, "Si53": 0.18, "Si41": 0.12}, "gap_eV": {"r²SCAN+rVV10": 0.37, "HSE06-D3(BJ)": 0.54}, "dipole_e_Å": -0.22, "other_bonds_since_the_reactants": "Si38–Si54, Si38–Si55, Si45–Si50 and Si50–Si56 formed, and Si38–Si45 parted"}, {"state": "the surface after the step", "is": "a minimum", "lengths_Å": {"Si53–Si41": 3.38, "Si53–Si42": 3.38}, "bonded_neighbours_Å": {"Si41": "Si49 2.40, Si34 2.41, Si37 2.41, Si42 2.71", "Si42": "Si55 2.40, Si39 2.40, Si38 2.41, Si41 2.71", "Si53": "Si44 2.31, Si45 2.31"}, "loewdin_charges_e": {"Si41": 0.03, "Si42": 0.03, "Si53": 0.05, "mean of all atoms": 0.04}, "gap_eV": {"r²SCAN+rVV10": 0.57, "HSE06-D3(BJ)": 0.79}, "band_edges_from_the_vacuum_eV": {"r²SCAN+rVV10": {"highest_filled": -4.99, "lowest_empty": -4.42}, "HSE06-D3(BJ)": {"highest_filled": -5.1, "lowest_empty": -4.31}}, "dipole_e_Å": -0.09, "other_bonds_since_the_reactants": "Si41–Si42 formed"}, {"state": "the leaving gas", "is": "a molecule of SiF₂", "lengths_Å": {"Si50–F74": 1.6}, "bonded_neighbours_Å": {"Si50": "F73 1.60, F74 1.60", "F74": "Si50 1.60"}, "loewdin_charges_e": {"Si50": 1.11, "F74": -0.46, "mean of all atoms": 0.06}, "homo_lumo_gap_eV": {"r²SCAN+rVV10": 4.47, "HSE06-D3(BJ)": 5.39}}]}, "structures": {"about": "Positions in Å of the reacting groups and the atoms that hold them, with the vacuum along +z. The minima and saddles are r²SCAN+rVV10's. The slab is periodic in its plane, so two bonded atoms may be printed a cell apart.", "the path's start": "Si34 2.70 8.16 12.48; Si37 5.48 5.43 12.23; Si38 8.16 8.11 12.23; Si39 5.43 10.89 12.48; Si41 4.17 6.75 13.71; Si42 6.84 9.43 13.72; Si44 6.68 4.11 13.76; Si45 9.48 6.91 13.76; Si49 3.43 4.68 14.49; Si50 5.99 7.60 14.94; Si53 7.70 5.89 14.92; Si55 8.91 10.16 14.49; Si56 11.32 2.27 15.23; F73 5.58 8.00 16.44; F74 8.08 5.51 16.44", "saddle 1": "Si34 2.73 8.17 12.48; Si37 5.48 5.50 12.27; Si38 8.10 8.11 12.28; Si39 5.43 10.83 12.48; Si41 4.40 7.03 13.74; Si42 6.55 9.14 13.77; Si44 6.80 4.14 13.73; Si45 9.48 6.83 13.72; Si49 3.43 4.99 14.45; Si50 8.37 5.64 17.33; Si53 7.76 5.88 14.94; Si55 8.63 10.07 14.43; Si56 11.29 2.26 15.15; F73 7.14 4.85 17.99; F74 8.97 4.42 16.33", "saddle 2": "Si34 2.70 8.13 12.47; Si37 5.53 5.50 12.38; Si38 8.33 8.32 12.43; Si39 5.35 10.80 12.49; Si41 4.25 6.88 13.80; Si42 6.44 9.11 13.76; Si44 6.77 4.04 13.81; Si45 9.55 6.09 14.23; Si49 3.34 4.84 14.42; Si50 10.16 4.15 16.06; Si53 7.57 5.69 15.28; Si55 8.42 10.07 14.41; Si56 11.16 2.29 14.89; F73 11.26 4.89 16.95; F74 9.05 3.66 17.11", "the path's end": "Si34 2.68 8.14 12.43; Si37 5.52 5.52 12.34; Si38 8.36 8.28 12.43; Si39 5.38 10.76 12.51; Si41 4.22 6.91 13.74; Si42 6.43 8.98 13.77; Si44 6.81 4.14 13.80; Si45 9.80 5.93 14.48; Si49 3.29 4.88 14.40; Si50 10.51 4.21 16.09; Si53 7.49 6.07 14.95; Si55 8.42 9.96 14.43; Si56 11.19 2.24 14.90; F73 11.65 4.70 17.09; F74 9.23 3.96 17.02"}, "notes_on_the_results": {"doubts": ["By the path's end, Si38–Si45 parted too. The equation doesn't show that, and the energies include it.", "The program warned of the electronic state or energy of saddle 2 (unconfirmed state).", "The program warned of the electronic state or energy of the path's end (unconfirmed state)."]}, "run_times": ["search for the lowest product with the learned potential PET-MAD and D3(BJ), 2 runs (74 atoms): 118 to 239 s each on 16 vCPUs (AMD EPYC, Intel Xeon).", "r²SCAN+rVV10 relaxation, with the learned potential PET-MAD choosing the steps, 14 runs (71 to 74 atoms): 31 to 483 s each on 16 vCPUs (AMD EPYC, Intel Xeon).", "r²SCAN+rVV10 single point, with a search for lower electronic states, 25 runs (71 to 74 atoms): 56 to 394 s each on 16 vCPUs (AMD EPYC, Intel Xeon).", "r²SCAN+rVV10 relaxation of a molecule in the DFT code, with the learned potential PET-MAD choosing the steps, 2 runs (2 to 3 atoms): 16 to 22 s each on 8 vCPUs (AMD EPYC).", "r²SCAN+rVV10 single point of a molecule in the DFT code, with a search for lower electronic states, 2 runs (2 to 3 atoms): 18 to 29 s each on 8 vCPUs (AMD EPYC).", "relaxations with the learned potential PET-MAD and D3(BJ) (74 atoms): 141 s on 8 vCPUs (AMD EPYC).", "search for the step's paths with the learned potential PET-MAD and D3(BJ) (74 atoms): 1,740 s on 16 vCPUs (AMD EPYC).", "starts for a second search with the learned potential PET-MAD and D3(BJ) (74 atoms): 162 s on 8 vCPUs (Intel Xeon).", "searches for saddles and their ends with a learned potential, and not DFT (74 atoms): 96 s on one shared H100.", "r²SCAN+rVV10 search for saddles and their ends in the DFT code, with the learned potential PET-MAD choosing the steps, 2 runs (74 atoms): 1,151 to 8,472 s each on 16 vCPUs (AMD EPYC).", "first guesses at the step's saddles with the learned potential PET-MAD and D3(BJ) (74 atoms): 150 s on 16 vCPUs (Intel Xeon).", "relaxations with a learned potential, and not DFT (71 atoms): 3 s on one shared H100.", "checks of the proposed structures with the learned potential PET-MAD and D3(BJ) (74 atoms): 36 s on 8 vCPUs (AMD EPYC).", "rev-vdW-DF2 single point of a molecule in the DFT code, with a search for lower electronic states (3 atoms): 18 s on 8 vCPUs (AMD EPYC).", "RPBE single point of a molecule in the DFT code, with a search for lower electronic states (3 atoms): 8 s on 8 vCPUs (AMD EPYC).", "HSE06-D3(BJ) single point of a molecule in the DFT code, with a search for lower electronic states (3 atoms): 17 s on 8 vCPUs (AMD EPYC).", "rev-vdW-DF2 single point, with a search for lower electronic states, 2 runs (74 atoms): 57 to 85 s each on 16 vCPUs (AMD EPYC).", "RPBE single point, with a search for lower electronic states, 2 runs (74 atoms): 41 to 96 s each on 16 vCPUs (AMD EPYC).", "HSE06-D3(BJ) single point, with a search for lower electronic states, 2 runs (74 atoms): 17 to 21 s each on one H200.", "rev-vdW-DF2 single points on 4 structures in the DFT code, with a search for lower electronic states (74 atoms): 399 s on 16 vCPUs (AMD EPYC).", "RPBE single points on 4 structures in the DFT code, with a search for lower electronic states (74 atoms): 227 s on 16 vCPUs (AMD EPYC).", "HSE06-D3(BJ) single points on 4 structures in the DFT code, with a search for lower electronic states (74 atoms): 63 s on one H200.", "r²SCAN+rVV10 force constants by finite differences in the DFT code, 6 runs (71 to 74 atoms): 1,058 to 7,224 s each on 16 vCPUs (AMD EPYC 9755).", "r²SCAN+rVV10 force constants by finite differences in the DFT code (3 atoms): 52 s on 8 vCPUs (AMD EPYC)."]}